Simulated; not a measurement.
{"formula": "SrMnIrP2", "space_group": "I-4m2", "property": "plasma frequency and Fermi velocity", "method": {"name": "r²SCAN", "program": "The DFT code and BoltzTraP2 26.3.1", "known_error": "In our tests on 28 metals, its plasma frequencies missed the measured ones by 13% in the median and were mostly too high, most of all in the magnets Fe and FeSn, at 1.7 and 2.6 times the measured."}, "notes": ["BoltzTraP2 interpolated the bands from 3684 irreducible k-points. The sums over the Fermi surface are at 300 K, without spin–orbit coupling. The plasma frequency is Drude's, unscreened. All electrons are taken to have one mean free path λ, which isn't calculated. Correlations that make electrons heavier are left out.", "These are the figures of the magnetic order that is given, and can change much with that order.", "The remaining notes are on the crystal's structure and ground state.", "r²SCAN can give a metal moments that are too large, or that the real one lacks, and can choose the wrong order."], "values": {"plasma_frequency_eV": 1.82, "rms_fermi_velocity_1e5_m_per_s": 3.03, "resistivity_times_mean_free_path_1e-16_ohm_m2": 48.9, "lowest_plasma_frequency_eV": 1.77, "highest_plasma_frequency_eV": 1.84, "resistivity_times_mean_free_path_along_best_axis_1e-16_ohm_m2": 43.9, "resistivity_times_mean_free_path_along_worst_axis_1e-16_ohm_m2": 63.5}, "structure": {"cell": {"a": 3.953, "c": 11.882}, "sites": [["Sr", "2a", 0, 0, 0], ["Mn", "2c", 0, 0.5, 0.25], ["Ir", "2d", 0, 0.5, 0.75], ["P", "4e", 0, 0, 0.3571]], "relaxed_in": "r²SCAN", "starting_structure": "a calculated one from the Alexandria database"}, "ground_state": {"method": "r²SCAN", "program": "dft", "energy_above_hull_meV_per_atom": 98, "magnetic_order": "antiferromagnetic"}, "notes_on_the_results": {"notes": ["The plasma frequency is 1.84 eV in the ab plane and 1.77 along c, with a root mean square of 1.82. On their own k-mesh, these sums have 0.26 states per eV and atom at the Fermi level.", "The resistivity times λ is 43.9 × 10⁻¹⁶ Ω m² in the ab plane and 63.5 along c, with a harmonic mean of 48.9."]}, "run_times": {"this_property": ["r²SCAN single point with band energies, 14 runs (10 atoms, 504 k-points, spin-polarised): from 20 s (bands at 80 k-points) to 62 s (bands at 737 k-points) on 16 vCPUs (AMD EPYC), summing to 11 min.", "BoltzTraP2, band interpolation and Boltzmann transport, 4 runs (10 atoms): from 3 s (8 bands, 80 irreducible k-points) to 9 s (10 bands, 1,269 irreducible k-points) on 4 vCPUs (AMD EPYC), summing to 19 s.", "BoltzTraP2, band interpolation and Boltzmann transport (10 atoms, 10 bands, 3,684 irreducible k-points): 70 s on 32 vCPUs (AMD EPYC).", "Together these used 3.6 vCPU-hours."]}}